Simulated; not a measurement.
{"formula": "BP", "space_group": "F-43m", "property": "relaxed structure and ground state", "method": {"name": "r²SCAN", "program": "dft", "in_general": "The crystal is relaxed with density functional theory in a plane-wave PAW code, using r²SCAN, a meta-GGA functional, with spin. DFT starts from a learned potential's guess (PET-MAD or PET-OMat) where that lies near the starting structure, and from the starting structure too where the guess goes far. A few collinear magnetic orders are tried wherever a moment survives, and the relaxation keeps the starting symmetry unless such an order lowers it. All this is at 0 K, for perfectly ordered crystals, without zero-point energy, spin–orbit coupling, a Hubbard U or long-range dispersion forces."}, "values": {"volume_Å3_per_atom": 11.67, "density_g_per_cm3": 2.97, "formation_energy_eV_per_atom": -0.484, "cohesive_energy_eV_per_atom": 5.27, "band_gap_eV": 1.41, "least_direct_gap_eV": 3.6, "magnetic_order": "none"}, "structure": {"cell": {"a": 4.537}, "sites": [["B", "4a", 0, 0, 0], ["P", "4c", 0.25, 0.25, 0.25]], "relaxed_in": "r²SCAN", "starting_structure": "a measured one from the Crystallography Open Database", "before_relaxation": {"space_group": "F-43m", "cell": {"a": 4.55}, "sites": [["B", "4a", 0, 0, 0], ["P", "4c", 0.25, 0.25, 0.25]]}}, "measured": ["Measured at an unlisted temperature: a = 4.538 Å (Wyckoff, Crystal Structures, volume 1, 1963; COD 9008835). The relaxed volume is 0.1% smaller.", "The calculation began from the structure of COD 1541726 (Nature (London) 179, 1075, 1957)."], "notes_on_the_results": {"notes": ["Relaxed BP: space group F-43m, 2 atoms in the primitive cell, 11.67 Å³ per atom, 2.97 g/cm³", "Neighbours: B has 4 P at 1.96 Å. P has 4 B at 1.96 Å.", "Formation energy: −0.484 eV per atom, from α-rhombohedral B (space group R-3m) and black P (space group Cmce; measured enthalpies usually start from red P or else from white P, which lies higher).", "Cohesive energy: 5.27 eV per atom, from free atoms. The elements' own are B 6.19, P 3.39.", "Magnetism: no moments survive from a start with parallel spins.", "Band gap (r²SCAN): 1.41 eV, indirect, from Γ to a point near k = (0.83, 0, 0). The least direct gap is 3.60 eV, at Γ. Here k is in the reciprocal axes of the conventional cell."]}, "run_times": {"this_calculation": ["r²SCAN single point, 2 runs (2 atoms): 1 s (12×12×12 k-mesh) and 2 s (7×7×7 k-mesh, spin-polarised) on 4 vCPUs (Intel Xeon).", "r²SCAN relaxation (2 atoms, 7×7×7 k-mesh, 4 steps): 2 s on 4 vCPUs (Intel Xeon 6975P-C).", "r²SCAN single point with band energies, 2 runs (2 atoms, 7×7×7 k-mesh): 1 s (bands at 97 k-points) and 1 s (bands at 13 k-points) on 4 vCPUs (Intel Xeon).", "Together these used 28 vCPU-seconds."]}}